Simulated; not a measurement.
{"formula": "BaSnGe3O9", "space_group": "P-6c2", "property": "band gap under pressure", "method": {"name": "r²SCAN, from cells of slightly less and more volume with the shape and atoms relaxed, at 0 K", "program": "dft", "known_error": "In our tests of r²SCAN on nine mostly stiff crystals without moments, the gap's dE/d ln V was on average 1.0 eV from the measured one and its dE/dP 7 meV per GPa, though a soft crystal's error per GPa can be many times that."}, "notes": ["The slopes leave out spin–orbit coupling, which can change them.", "The remaining notes are on the crystal's structure and ground state.", "The gap in r²SCAN is typically 20 to 30% too narrow, by our tests."], "values": {"gap_slope_with_pressure_meV_per_GPa": 60.3, "gap_slope_with_log_volume_eV": -6.18, "least_direct_gap_slope_with_log_volume_eV": -6.33, "hydrostatic_bulk_modulus_GPa": 103}, "structure": {"cell": {"a": 6.927, "c": 10.302}, "sites": [["Ba", "2a", 0, 0, 0], ["Sn", "2c", "1/3", "2/3", 0], ["Ge", "6k", 0.4453, 0.0389, 0.25], ["O", "6k", 0.3979, 0.268, 0.25], ["O", "12l", 0.0989, 0.4092, 0.1091]], "relaxed_in": "r²SCAN", "starting_structure": "a measured one from the Crystallography Open Database"}, "ground_state": {"method": "r²SCAN", "program": "dft", "energy_above_hull_meV_per_atom": 7, "band_gap_eV": 3.72, "band_gap_with_spin_orbit_eV": 3.71, "magnetic_order": "none"}, "notes_on_the_results": {"notes": ["With 2% less and more volume (steps of 0.02 in ln V), and the shape and atoms relaxed, the pressure changes by +2.15 and −1.95 GPa, which is a bulk modulus of 103 GPa. Each 1% of volume changes a by 0.39% and c by 0.22%.", "The r²SCAN gap changes by +121 meV when squeezed and by −126 meV when stretched, so dE/d ln V is −6.18 eV and dE/dP is 60.3 meV per GPa.", "The least direct gap changes by +124 meV when squeezed and by −129 meV when stretched, so its dE/d ln V is −6.33 eV and its dE/dP is 61.7 meV per GPa."]}, "run_times": {"this_property": ["r²SCAN relaxation in a fixed cell, 5 runs (28 atoms, 144 k-points): from 16 s (2 steps) to 45 s (4 steps) on 16 vCPUs, summing to 2.9 min.", "r²SCAN single point with band energies, 3 runs (28 atoms, 48 k-points, bands at 35 k-points): 18 to 19 s each on 16 vCPUs (AMD EPYC), summing to 55 s.", "Together these used 61 vCPU-minutes."]}}